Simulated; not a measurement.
{"title": "In dissolved in Nb₂N", "series": ["Guests in Nb₂N, between the sites", "Guests in Nb₂N, on the N site", "Guests in Nb₂N, on the Nb site", "In in conducting nitrides, between the sites", "In in conducting nitrides, on a metal's site", "In in conducting nitrides, on a non-metal's site"], "method": "Plane-wave PAW DFT in our DFT code, in a neutral periodic cell of the ideal crystal, of fixed size, at 0 K, with no zero-point energy or spin–orbit coupling. The learned potentials PET-MAD-S 1.6 and PET-OMat-S 1.0 proposed starting structures, and give none of the values. r²SCAN relaxed them with quicker settings: a 2×2×2 k-mesh, a smearing of 0.2 eV, coarser grids, larger cores for a host's late metals, and plane waves that fade out around 390 eV. r²SCAN's energies are single points at those structures, on a 6×6×6 mesh (interpolated from a coarser one) with that cutoff at 510 eV and a search for lower electronic and magnetic states, and are extrapolated from a smearing of 0.1 eV to none. PBEsol, RPBE and optB86b-vdW gave single points on the coarse mesh, with spin only where r²SCAN has moments and with those structures stretched to each one's own lattice, and take r²SCAN's correction for the mesh.", "definitions": "A solution energy is that of putting one guest atom in the crystal, and is positive where that costs energy. The guest comes from body-centred tetragonal In. A removed host atom goes to a reservoir at either of two limits. Each is where the host meets that pure element (body-centred cubic Nb; N₂ gas) or, if that comes first, where the other element's vacancies cost nothing. Each method has its own limits, which are named as in r²SCAN. These are outer bounds, which ignore antisites, the host's other compounds and any that the guest would form. A relaxation volume is by how much the defect would swell the crystal at a fixed shape (which the bulk modulus also assumes), from the cell's pressure. The strain energy is roughly what that swelling would take off the solution energy, and hasn't been taken off. A route's highest saddle includes the making of any vacancy, and so is its activation energy in equilibrium, along its easiest direction. Routes and sites that aren't listed aren't compared, and may be lower.", "known_errors": "These solution energies haven't been checked against measurements. Interstitials' barriers in compounds haven't been checked against measurements. In compounds, activation energies were on average 51% off the measured ones, and 9 of 10 were too high. That misses our mark for the values. In tests, a final mesh 1.6 times as dense moved 9 solution energies by 0.03 eV on average (0.9% of their size, and 0.06 eV at most). Cells of twice the size moved 15 solution energies by 0.05 eV on average (1.4% of their size, and 0.19 eV at most). VASP in our DFT code's place moved 9 solution energies by 0.01 eV on average (0.3% of their size, and 0.03 eV at most).", "doubts": ["Some of these results are doubtful; see the notes after them."], "host": {"name": "Nb₂N", "structure": "ε-Fe₂N type, a hexagonal metal with half its octahedral holes filled", "space_group": "P-31m (162)", "r²SCAN lattice constants, Å": [5.304, 5.304, 4.977], "r²SCAN bulk modulus, GPa": 270, "supercell": "108 sites, at least 11.72 Å from their images", "formation energy, eV per atom": {"r²SCAN": -1.05, "PBEsol": -1.07, "RPBE": -0.81, "optB86b-vdW": -1.05}, "r²SCAN mean Bader charges, e": {"Nb": 0.89, "N": -1.78}, "r²SCAN chemical potentials, in eV from the pure elements'": {"Nb-rich": {"Nb": 0.0, "N": -3.15}, "N-rich": {"Nb": -1.58, "N": 0.0}}}, "sites": {"on the Nb site": {"solution energy, eV": {"against pure Nb": {"r²SCAN": 2.87, "PBEsol": 2.99, "RPBE": 2.98, "optB86b-vdW": 3.01}, "Nb-rich": {"r²SCAN": 2.87, "PBEsol": 2.99, "RPBE": 2.98, "optB86b-vdW": 3.01}, "N-rich": {"r²SCAN": 1.29, "PBEsol": 1.38, "RPBE": 1.76, "optB86b-vdW": 1.43}}, "agreement": "r²SCAN, PBEsol, RPBE and optB86b-vdW put its value against pure Nb from 2.87 to 3.01 eV, a spread of 5% of r²SCAN's value.", "in r²SCAN": {"guest's nearest atoms' distances, Å": {"N": [2.34, 2.38, 2.38], "Nb": [2.94, 2.97, 2.97, 3.04, 3.04]}, "guest's Bader charge, e": 0.27, "guest's Bader volume, Å³": 17.0, "guest's moment, μB": 0.0, "relaxation volume, Å³": 4.1, "those distances in the perfect crystal, Å": {"N": [2.16, 2.17, 2.17]}, "guest's distance from the site, Å": 0.11, "largest move of a host atom, Å": 0.23, "strain energy of the fixed cell, eV": 0.01, "atoms around the guest (x y z from it, Å)": "N -0.99 1.71 1.27; N 1.89 0.01 -1.45; N -0.96 -1.63 -1.45; Nb 0.87 -1.52 2.37; Nb 0.86 1.57 2.36; Nb -1.79 0.04 2.36; Nb 2.64 -1.50 -0.13; Nb -0.03 -3.04 -0.13; Nb 2.66 1.54 -0.13; Nb -2.67 -1.53 -0.13; Nb -0.02 3.08 -0.08; Nb -2.66 1.55 -0.08; Nb 0.90 1.51 -2.62; Nb -1.76 -0.02 -2.62; Nb 0.89 -1.55 -2.60"}}, "on the N site": {"solution energy, eV": {"against pure N": {"r²SCAN": 9.32, "PBEsol": 9.71, "RPBE": 8.79, "optB86b-vdW": 9.53}, "Nb-rich": {"r²SCAN": 6.17, "PBEsol": 6.49, "RPBE": 6.36, "optB86b-vdW": 6.38}, "N-rich": {"r²SCAN": 9.32, "PBEsol": 9.71, "RPBE": 8.79, "optB86b-vdW": 9.53}}, "agreement": "r²SCAN, PBEsol, RPBE and optB86b-vdW put its value against pure N from 8.79 to 9.71 eV, a spread of 10% of r²SCAN's value.", "in r²SCAN": {"guest's nearest atoms' distances, Å": {"Nb": [2.55, 2.55, 2.55, 2.55, 2.55, 2.55], "N": [3.17, 3.17, 3.18]}, "guest's Bader charge, e": -0.99, "guest's Bader volume, Å³": 20.6, "guest's moment, μB": 0.0, "relaxation volume, Å³": 24.7, "those distances in the perfect crystal, Å": {"Nb": [2.17, 2.17, 2.17, 2.17, 2.17, 2.17]}, "guest's distance from the site, Å": 0.0, "largest move of a host atom, Å": 0.43, "strain energy of the fixed cell, eV": 0.35, "atoms around the guest (x y z from it, Å)": "Nb -0.85 -1.89 -1.48; Nb 1.22 1.68 1.48; Nb 2.07 0.21 -1.48; Nb -1.22 1.68 -1.48; Nb 0.85 -1.90 1.48; Nb -2.07 0.21 1.48; N 2.75 1.59 0.00; N 0.00 -3.17 0.00; N -2.75 1.59 0.00", "each Wyckoff site's energy over the lowest, with the quicker settings, eV": [["1a", 0.56], ["2d", 0.0]]}}, "added, as an interstitial": {"solution energy, eV": {"r²SCAN": 8.5, "PBEsol": 8.64, "RPBE": 8.58, "optB86b-vdW": 8.49}, "agreement": "r²SCAN, PBEsol, RPBE and optB86b-vdW put it from 8.49 to 8.64 eV, a spread of 2% of r²SCAN's value.", "in r²SCAN": {"form": "The guest is on a site of N, 0.41 Å from its centre. Empty or shared site: Nb (1.8 Å from the guest). An atom of Nb (2.5 Å from the guest) lies off the sites, 2.14 Å from an atom of N. An atom of N (3.3 Å from the guest) lies off the sites, 2.14 Å from an atom of Nb.", "guest's nearest atoms' distances, Å": {"Nb": [2.49, 2.55, 2.58, 2.59, 2.6, 2.69], "N": [3.06, 3.11]}, "guest's Bader charge, e": -0.86, "guest's Bader volume, Å³": 20.2, "guest's moment, μB": 0.0, "relaxation volume, Å³": 28.1, "atoms around the guest (x y z from it, Å)": "Nb -1.45 1.54 -1.32; Nb 2.28 -0.22 -1.10; Nb 1.25 1.36 1.80; Nb -1.93 -0.16 1.71; Nb -0.80 -2.17 -1.19; Nb 0.98 -1.95 1.58; N -2.75 1.29 0.36; N 2.81 1.28 0.33; N 2.74 -1.81 0.29; Nb 1.74 2.74 -0.92; N 0.08 -3.40 0.32", "strain energy of the fixed cell, eV": 0.46}}}, "compared": {"Nb-rich": {"lowest of these sites": {"r²SCAN": "Nb site", "PBEsol": "Nb site", "RPBE": "Nb site", "optB86b-vdW": "Nb site"}, "each route's highest saddle over the guest on its lowest site, eV": {"as an interstitial": {"r²SCAN": 6.4, "PBEsol": 6.18, "RPBE": 6.22, "optB86b-vdW": 5.98}, "by Nb vacancies": {"r²SCAN": 5.72, "PBEsol": 5.99, "RPBE": 5.32, "optB86b-vdW": 5.79}}, "lowest of these routes": {"r²SCAN": "by Nb vacancies", "PBEsol": "by Nb vacancies", "RPBE": "by Nb vacancies", "optB86b-vdW": "by Nb vacancies"}}, "N-rich": {"lowest of these sites": {"r²SCAN": "Nb site", "PBEsol": "Nb site", "RPBE": "Nb site", "optB86b-vdW": "Nb site"}, "each route's highest saddle over the guest on its lowest site, eV": {"as an interstitial": {"r²SCAN": 7.98, "PBEsol": 7.79, "RPBE": 7.44, "optB86b-vdW": 7.56}, "by Nb vacancies": {"r²SCAN": 4.15, "PBEsol": 4.39, "RPBE": 4.1, "optB86b-vdW": 4.21}}, "lowest of these routes": {"r²SCAN": "by Nb vacancies", "PBEsol": "by Nb vacancies", "RPBE": "by Nb vacancies", "optB86b-vdW": "by Nb vacancies"}}}, "notes_on_the_results": {"doubts": ["With the quicker settings r²SCAN also found a structure 1.22 eV under the lowest interstitial, in which the defect has come apart or disordered the host. It isn't counted.", "The route as an interstitial has doubts, which its own record lists.", "The route by Nb vacancies has doubts, which its own record lists."]}, "run_times": ["r²SCAN relaxation of the perfect supercell, in our DFT code (108 atoms): 61 s on 16 vCPUs (AMD EPYC).", "r²SCAN single points at the full cutoff, on the fine mesh with a search for lower electronic states, and on the coarse mesh, in our DFT code (108 atoms): 679 s on 16 vCPUs (AMD EPYC).", "single points in PBEsol, RPBE, optB86b-vdW, in our DFT code (108 atoms): 146 s on 8 vCPUs (AMD EPYC).", "relaxations of a reference crystal or molecule in each functional, in our DFT code, 8 runs (1 to 9 atoms): 7 to 87 s each on 8 vCPUs (AMD EPYC).", "a search for single sites' forms with the learned potential PET-OMat-S 1.0, which only proposes structures, 2 runs (108 atoms): 56 to 190 s each on 4 vCPUs (AMD EPYC, Intel Xeon).", "r²SCAN relaxations of one site, in our DFT code, 2 runs (108 atoms): 113 to 236 s each on 8 vCPUs (AMD EPYC 9755, Intel Xeon 6975P-C).", "r²SCAN single points at the full cutoff, on the fine mesh with a search for lower electronic states, and on the coarse mesh, in our DFT code, 6 runs (108 to 109 atoms): 32 to 43 s each on one H100.", "single points in PBEsol, RPBE, optB86b-vdW, in our DFT code, 3 runs (108 to 109 atoms): 16 to 27 s each on one H100.", "a search for forms and paths with the learned potential PET-OMat-S 1.0, which only proposes structures (109 atoms): 1,164 s on 8 vCPUs (Intel Xeon).", "a stretch of the search for the lowest path, which is many r²SCAN relaxations and elastic bands, in our DFT code (109 atoms): 401 s on one H100."]}